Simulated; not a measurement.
{"formula": "RbH", "space_group": "Fm-3m", "property": "relaxed structure and ground state", "method": {"name": "revPBE", "program": "dft", "in_general": "The crystal is relaxed with density functional theory in a plane-wave PAW code, using revPBE, a GGA functional, with spin. DFT starts from a learned potential's guess (PET-MAD or PET-OMat) where that lies near the starting structure, and from the starting structure too where the guess goes far. A few collinear magnetic orders are tried wherever a moment survives, and the relaxation keeps the starting symmetry unless such an order lowers it. All this is at 0 K, for perfectly ordered crystals, without zero-point energy, spin–orbit coupling, a Hubbard U or long-range dispersion forces."}, "values": {"volume_Å3_per_atom": 29.71, "density_g_per_cm3": 2.42, "formation_energy_eV_per_atom": -0.113, "band_gap_eV": 3.16, "least_direct_gap_eV": 3.16, "magnetic_order": "none"}, "structure": {"cell": {"a": 6.194}, "sites": [["Rb", "4a", 0, 0, 0], ["H", "4b", 0.5, 0.5, 0.5]], "relaxed_in": "revPBE", "starting_structure": "a measured one, of the deuterated compound, from the Crystallography Open Database", "before_relaxation": {"space_group": "Fm-3m", "cell": {"a": 6.026}, "sites": [["Rb", "4a", 0, 0, 0], ["H", "4b", 0.5, 0.5, 0.5]]}}, "measured": ["Measured at 298 K: a = 6.026 Å (Fahlquist et al., Journal of the American Chemical Society, 2011; COD 4106785). That crystal had deuterium in place of hydrogen. The relaxed volume is 8.6% larger."], "notes_on_the_results": {"notes": ["Relaxed RbH: space group Fm-3m, 2 atoms in the primitive cell, 29.71 Å³ per atom, 2.42 g/cm³", "Neighbours: Rb has 6 H at 3.10 Å [RbH₆ octahedron]. H has 6 Rb at 3.10 Å.", "Formation energy: −0.113 eV per atom, from bcc Rb (space group Im-3m) and H₂ molecules.", "Magnetism: no moments survive from a start with parallel spins.", "Band gap (revPBE): 3.16 eV, direct, at L."]}, "run_times": {"this_calculation": ["revPBE single point (2 atoms, 6×6×6 k-mesh, spin-polarised): 4 s on 4 vCPUs (Intel Xeon).", "revPBE relaxation, 2 runs (2 atoms): 4 s (6×6×6 k-mesh, 6 steps) and 4 s (9×9×9 k-mesh, 2 steps) on 4 vCPUs (Intel Xeon).", "revPBE single point with band energies, 2 runs (2 atoms, 6×6×6 k-mesh): 3 s (bands at 47 k-points) and 3 s (bands at 3 k-points) on 4 vCPUs (Intel Xeon).", "Together these used 72 vCPU-seconds."]}}